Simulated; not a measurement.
{"film": "amorphous InGaZnO₄", "defect": "an oxygen vacancy", "method": "Plane-wave PAW DFT in VASP 6.6.1, with the potentials In_d, Ga_d_GW, Zn, O and H, at 450 eV, in a periodic amorphous cell of about 72 metal atoms, made self-consistent at the one k-point (¼, ¼, ¼). Each run begins with a rough one in PBEsol, which in a charged cell gives a BRMIX warning, as it starts from neutral atoms. Every run is a single point at a structure that r²SCAN relaxed in our DFT code, in a cell that a learned potential had quenched. A defect's structure is a minimum from a search about one site. It needn't be the lowest there, nor its charge the stable one. The cell has one defect for about 100 O, and a uniform background cancels any charge. Its O are matched to the perfect film's by the least movement, which also names any vacant site, and a distance from the defect is from the nearest of that site and its H. The O K edge is the absorption of X-rays by one O's 1s electron, in the dipole approximation, as the mean of three polarisations. The cell is made self-consistent, without spin, with a whole 1s electron or half of one taken from that O and from the cell, in the meta-GGA r²SCAN or LAK. With that density held, the empty levels are found at four special k-points. A line's energy is its level, plus the cost in total energy of the whole hole in the same functional, plus one constant for each method, which puts crystalline ZnO's highest peak at 537.6 eV, the median of seven published spectra, which span 1.1 eV. Lines are Gaussians, 1 eV wide at half height, and there are no vibrations or excitations of a second electron. Everything is for 528 to 548 eV. The edge is where the cross-section first reaches 0.25 Mb, the mean energy is weighted by it, and a peak is a maximum that stands out by 3% of the highest. An initial-state shift is the depth of r²SCAN's 1s level with no hole, less the mean in the perfect cell. For that, the levels of the half of the atoms that lie furthest from the defect are aligned with the perfect cell's. The O is the hydroxyl's, or at a vacancy the one within 4 Å whose level the vacancy changes most, up or down. It's compared with the O at the same site of the perfect film. A film's spectrum would be the mean over all its O. The initial-state shifts aren't corrected for the charged defect's periodic images or background. In, Ga and Zn count as bonded to O within 2.65, 2.35 and 2.5 Å, and to H within 2.45, 2.2 and 2.25, and H to O within 1.3.", "film's_making": "The film is modelled by 8 cubic, periodic and stoichiometric cells of 168 atoms, with no surface and no hydrogen of their own. A learned potential cooled each from a melt, at 10 K/ps from 1,900 to 700 K, at no pressure. r²SCAN relaxed the cells to zero pressure, though a cube keeps a shear stress of about 1 GPa, and aged them: it put a vacancy (neutral, and +2) or a proton at each O, or a hydride beside each metal atom, relaxed, undid that and relaxed again, and kept any form that was over 0.04 eV lower with no O–O or metal–metal bond. A wider search can still find lower ones. A sputtered or ALD film isn't made so, and its structure may differ.", "known_errors": "At three sites in r²SCAN with a whole hole, a 3×3×3 mesh in place of the four k-points changed the cross-section by 1% on average, and moved the edge and peaks by at most 0.1 eV, though a faint peak can come or go. No larger cell was tried, and no second code has repeated a spectrum.", "lab_check": "Six measured peaks of crystalline β-Ga₂O₃, In₂O₃ and Mg(OH)₂ were compared with our nearest ones. On the scale that we had fixed beforehand, from the highest peaks of ZnO and MgO, r²SCAN's with a whole hole were 1.0 eV off on average, or 30% of the peaks' spacing, which misses our bar of 15%. That matched different peaks of MgO, so after seeing the spectra we set the scale here on ZnO alone. On it the miss is 0.5 eV (15%) with a whole hole in either functional, which is no fresh test. Half a hole does as well on the oxides, but gives no separate first peak in the hydroxide. The heights weren't checked, and we found no measured spectrum of a film like these or of a defect.", "series": "O K edges: oxygen vacancies in amorphous InGaZnO₄", "cell": {"name": "cell 2, site 134", "atoms_with_no_defect": "In24 Ga24 Zn24 O96", "side_Å": 12.93, "film's_density_g/cm³": 5.84}, "charge": "+2", "metals_about_the_vacant_site_in_the_perfect_film": "In3Zn", "atoms_within_4_Å_of_the_defect_or_described_below,_by_their_numbers_in_this_cell,_xyz_in_Å": "the vacant site: 0.00 0.00 0.00; O 106: 0.25 0.49 -1.54; In 0: -1.32 -1.24 -1.05; Zn 54: 1.77 -0.66 -1.22; In 16: 0.05 2.34 -0.54; O 88: 0.94 1.78 1.36; O 80: 0.62 -2.27 -0.74; O 151: -2.57 -0.24 0.32; In 9: 0.80 0.18 2.76; O 133: 1.75 -1.39 1.93; Ga 45: 0.71 -2.69 1.09; O 96: -1.94 2.04 -1.20; O 90: -1.09 -2.50 1.42; O 156: -1.25 0.31 2.89; O 161: 3.23 0.27 -0.47; Zn 70: -0.43 0.87 -3.37; O 81: -1.75 -0.67 -3.11; In 22: 3.03 1.84 0.93; In 14: -2.56 -1.21 2.37; Ga 46: -3.53 1.02 -0.64; O 144: 2.42 3.00 -0.96", "about_this_form": ["A wider search in r²SCAN has since found a lower form at this site and charge."], "O": "atom 144", "is": "the most changed O within 4 Å", "neighbours_(and_how_many_O_each_metal_has)": "Ga at 1.89 Å (4 O), Zn at 1.95 Å (4 O), In at 2.30 Å (6 O), In at 2.50 Å (5 O)", "from_the_defect_Å": 3.98, "in_the_perfect_film": "Ga at 1.83 Å (4 O), Zn at 1.87 Å (4 O), In at 2.18 Å (6 O)", "moved_from_there_Å": 0.48, "initial-state_shift_in_r²SCAN_eV": 0.31, "of_which_the_change_from_the_perfect_film_eV": 0.89, "absorption_in_the_perfect_film": {"cross-section_in_Mb_at_every_0.5_eV_from_528_eV": {"r²SCAN, whole hole": "0.00 0.00 0.00 0.00 0.00 0.01 0.04 0.11 0.23 0.41 0.60 0.72 0.73 0.75 0.77 0.72 0.71 0.79 0.85 1.00 1.02 0.85 0.72 0.67 0.65 0.59 0.49 0.41 0.38 0.40 0.43 0.40 0.36 0.37 0.38 0.36 0.36 0.39 0.41 0.39 0.34", "r²SCAN, half a hole": "0.00 0.00 0.00 0.00 0.01 0.04 0.08 0.14 0.23 0.37 0.53 0.63 0.69 0.78 0.76 0.71 0.75 0.77 0.90 1.08 1.12 1.05 0.98 0.92 0.86 0.78 0.68 0.56 0.51 0.53 0.53 0.49 0.47 0.46 0.44 0.43 0.45 0.48 0.48 0.42 0.37", "LAK, whole hole": "0.00 0.00 0.00 0.00 0.00 0.02 0.05 0.13 0.25 0.42 0.60 0.71 0.72 0.75 0.77 0.68 0.68 0.75 0.82 0.95 0.95 0.80 0.69 0.68 0.66 0.59 0.48 0.39 0.36 0.38 0.42 0.39 0.36 0.37 0.37 0.35 0.36 0.38 0.40 0.38 0.32"}, "peaks_in_eV_(and_Mb)": {"r²SCAN, whole hole": "534.9 (0.77), 537.8 (1.04), 543.0 (0.43), 547.1 (0.41)", "r²SCAN, half a hole": "534.7 (0.79), 537.8 (1.13), 546.7 (0.49)", "LAK, whole hole": "534.8 (0.78), 537.7 (0.98), 543.0 (0.42), 547.0 (0.40)"}, "edge_eV": {"r²SCAN, whole hole": 532.08, "r²SCAN, half a hole": 532.07, "LAK, whole hole": 532.01}, "mean_energy_eV": {"r²SCAN, whole hole": 538.88, "r²SCAN, half a hole": 539.21, "LAK, whole hole": 538.85}}, "absorption_with_the_defect": {"cross-section_in_Mb_at_every_0.5_eV_from_528_eV": {"r²SCAN, whole hole": "0.00 0.00 0.00 0.00 0.00 0.02 0.09 0.31 0.68 0.96 0.98 0.85 0.64 0.54 0.56 0.59 0.63 0.63 0.62 0.65 0.74 0.74 0.63 0.57 0.62 0.65 0.59 0.50 0.49 0.51 0.50 0.45 0.39 0.37 0.36 0.36 0.37 0.35 0.33 0.33 0.33", "r²SCAN, half a hole": "0.00 0.00 0.00 0.00 0.01 0.04 0.14 0.33 0.63 0.96 1.14 0.99 0.70 0.59 0.61 0.68 0.73 0.73 0.72 0.80 0.90 0.81 0.68 0.69 0.76 0.78 0.69 0.63 0.63 0.64 0.62 0.55 0.49 0.46 0.45 0.46 0.44 0.39 0.38 0.38 0.39", "LAK, whole hole": "0.00 0.00 0.00 0.00 0.00 0.03 0.12 0.39 0.75 0.94 0.90 0.76 0.59 0.53 0.55 0.58 0.60 0.59 0.59 0.63 0.72 0.71 0.60 0.55 0.60 0.63 0.57 0.49 0.48 0.48 0.47 0.43 0.38 0.36 0.36 0.36 0.37 0.35 0.32 0.32 0.32"}, "peaks_in_eV_(and_Mb)": {"r²SCAN, whole hole": "532.7 (0.99), 538.2 (0.76), 540.4 (0.65)", "r²SCAN, half a hole": "533.0 (1.14), 538.0 (0.90), 540.3 (0.79)", "LAK, whole hole": "532.6 (0.94), 538.2 (0.73), 540.4 (0.64)"}, "edge_eV": {"r²SCAN, whole hole": 531.41, "r²SCAN, half a hole": 531.32, "LAK, whole hole": 531.29}, "mean_energy_eV": {"r²SCAN, whole hole": 538.51, "r²SCAN, half a hole": 538.69, "LAK, whole hole": 538.48}}, "change_from_the_perfect_film_eV": {"edge": {"r²SCAN, whole hole": -0.67, "r²SCAN, half a hole": -0.74, "LAK, whole hole": -0.73}, "mean energy": {"r²SCAN, whole hole": -0.37, "r²SCAN, half a hole": -0.52, "LAK, whole hole": -0.37}}, "run_times": ["r²SCAN ground state, with core levels and field gradients, in VASP, 2 runs (167 to 168 atoms): 516 to 1,333 s each on 16 vCPUs (AMD EPYC).", "r²SCAN single point with a core hole, and its absorption at that density, in VASP, 2 runs (167 to 168 atoms): 2,009 to 2,357 s each on 16 vCPUs (AMD EPYC, Intel Xeon).", "r²SCAN single point with half a core hole, and its absorption at that density, in VASP, 2 runs (167 to 168 atoms): 1,560 to 1,904 s each on 16 vCPUs (AMD EPYC, Intel Xeon).", "LAK single point with a core hole, and its absorption at that density, in VASP, 2 runs (167 to 168 atoms): 2,072 to 2,357 s each on 16 vCPUs (AMD EPYC, Intel Xeon).", "LAK ground state, with core levels and field gradients, in VASP, 2 runs (167 to 168 atoms): 508 to 954 s each on 16 vCPUs (Intel Xeon)."]}